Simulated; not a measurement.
{"formula": "Ag3Br3F", "space_group": "Cmcm", "property": "electric field gradients and quadrupole couplings", "method": {"name": "r²SCAN+rVV10", "program": "dft", "known_error": "In our tests on 74 crystals, 83 quadrupole couplings of various elements lay typically 10% from the measured ones, and within 25% four times in five, though small ones can be far off."}, "notes": ["The gradients are for atoms at rest. Vzz is the tensor's principal value of largest size. A coupling is the size of eQVzz/h, for the isotope's tabulated quadrupole moment Q (Stone, IAEA, INDC(NDS)-0833, 2021). A site's number counts its element's sites in the structure's order."], "caution": "Some of these results are doubtful; see the notes after them.", "values": {"sites": {"Ag1": {"Vzz_1e21_V_per_m2": 5.42, "asymmetry": 0.3}, "Ag2": {"Vzz_1e21_V_per_m2": -3.28, "asymmetry": 0.91}, "Br1": {"Vzz_1e21_V_per_m2": -26.9, "asymmetry": 0.44, "Vzz_axis": "along b (towards a neighbouring Ag)", "isotope": "79Br", "quadrupole_coupling_size_MHz": 201, "highest_NQR_line_MHz": 104}, "Br2": {"Vzz_1e21_V_per_m2": 18.6, "asymmetry": 0.62, "Vzz_axis": "along c (towards a neighbouring Ag)", "isotope": "79Br", "quadrupole_coupling_size_MHz": 139, "highest_NQR_line_MHz": 73.7}, "F": {"Vzz_1e21_V_per_m2": 10.6, "asymmetry": 0.72}}}, "structure": {"cell": {"a": 9.587, "b": 12.14, "c": 5.462}, "sites": [["Ag", "4c", 0, 0.1301, 0.25], ["Ag", "8g", 0.2188, 0.376, 0.25], ["Br", "4c", 0, 0.8829, 0.25], ["Br", "8g", 0.2168, 0.6221, 0.25], ["F", "4c", 0, 0.3281, 0.25]], "relaxed_in": "r²SCAN+rVV10", "starting_structure": "a calculated one from the Alexandria database"}, "ground_state": {"method": "r²SCAN+rVV10", "program": "dft", "energy_above_hull_meV_per_atom": 15, "magnetic_order": "none"}, "notes_on_the_results": {"notes": ["By Löwdin's projections, Br1's p orbital along the axis of Vzz holds 1.93 electrons, and the two across it 1.75 each on average; Br2's p orbital along the axis of Vzz holds 1.73 electrons, and the two across it 1.87 each on average. These counts move charge from anions to cations, so they compare only between sites with like neighbours, and to about 0.03 electron. In our tests an imbalance of under 0.2 electron followed the gradient poorly.", "At Ag1, Ag2 and F, a coarser mesh of k-points may change the gradient by up to a quarter, or by 0.04 × 10²¹ V/m² where it is small.", "Where the asymmetry is near 1, Vzz's sign and axis say little.", "The remaining notes are on the crystal's structure and ground state.", "By the formula's charges, there are holes on its Ag or its anions, which r²SCAN+rVV10 may spread too far. So the real crystal may have moments or a gap, as most other salts with such holes do in our calculations."]}, "run_times": {"this_property": ["r²SCAN+rVV10 single point with electric field gradients, 2 runs (14 atoms): 22 s (288 k-points) and 42 s (588 k-points) on 16 vCPUs (Intel Xeon).", "r²SCAN+rVV10 single point (14 atoms, 288 k-points): 27 s on 16 vCPUs (Intel Xeon).", "Together these used 24 vCPU-minutes."]}}